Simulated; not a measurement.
{"formula": "Cu2MgSnS4", "space_group": "I-42m", "property": "quasiparticle band gap", "method": {"name": "G₀W₀ from r²SCAN with the DFT code's correction for the incomplete basis, without phonons or spin–orbit coupling, but for the values that name the coupling", "program": "The DFT code, with the basis correction from", "known_error": "In our tests on 40 compounds of Cu, G₀W₀ from r²SCAN with the basis correction and the self-energy's diagonal alone missed 26 measured band gaps by 0.3 eV on average (by 14% in the median) and by 0.8 at worst, and was too wide in 6 and too narrow in 20. It lay from 0.19 eV below to 0.78 eV above the 14 measured optical gaps, which excitons can lower, and differed from them by 7% in the median. Spin–orbit coupling was included in those tests."}, "notes": ["For the gap with spin–orbit coupling, each band edge is moved as the coupling moves it in r²SCAN."], "values": {"band_gap_eV": 1.45, "gap_type": "direct", "valence_top_at": "Γ", "conduction_bottom_at": "Γ", "least_direct_gap_eV": 1.45, "numerical_error_eV": 0.26, "quasiparticle_weight_at_valence_top": 0.68, "quasiparticle_weight_at_conduction_bottom": 0.75, "gap_between_the_same_states_in_r²SCAN_eV": 0.62, "gap_between_the_same_states_with_bare_exchange_eV": 9.7, "band_gap_with_spin_orbit_eV": 1.43, "least_direct_gap_with_spin_orbit_eV": 1.43}, "measured": ["Measured: band gap 1.6 eV."], "structure": {"cell": {"a": 5.523, "c": 10.813}, "sites": [["Cu", "4d", 0, 0.5, 0.25], ["Mg", "2a", 0, 0, 0], ["Sn", "2b", 0, 0, 0.5], ["S", "8i", 0.2484, 0.2484, 0.3641]], "relaxed_in": "r²SCAN", "starting_structure": "a calculated one, made by putting other elements into a structure from the Materials Project or the Crystallography Open Database and relaxing it with the learned potential PET-OMat"}, "ground_state": {"method": "r²SCAN", "program": "dft", "energy_above_hull_meV_per_atom": 19, "band_gap_eV": 0.62, "band_gap_with_spin_orbit_eV": 0.59, "magnetic_order": "none"}, "notes_on_the_results": {"notes": ["On 75 k-points, with the screening and the empty bands cut off at 100 eV, G₀W₀'s gap is an unconverged 0.97 eV between the final edge states. Extrapolating the mesh, from 32 and 75 points, changes that by +0.07 eV. The DFT code's own correction for the incomplete basis, taken from two further runs on that finer mesh, one without it and one with it and with the program's own choice of bands and screening cutoff, changes it by +0.41 eV. The numerical error is about ±0.26 eV, mostly from the basis. The basis's share of that error isn't measured for this crystal, but is taken as 40% of the correction, and at least 0.25 eV.", "The compact d levels of Cu converge very slowly with the basis in GW, so where they form a band edge, the gap rests on the DFT code's correction for that basis, and may be off by a few tenths of an eV.", "As is usual, this G₀W₀ takes only the self-energy's diagonal, and linearises the quasiparticle equation. The weights Z are from the runs without the basis correction.", "The DFT code gives the quasiparticle levels and their correction for the basis, and our own scripts extrapolate them in k-points and interpolate them onto a denser mesh of k-points."]}, "run_times": {"this_property": ["G₀W₀@r²SCAN quasiparticle energies with their ground state (8 atoms, 32 k-points, 417 bands, 100 eV screening cutoff): 31 s on 4 vCPUs (AMD EPYC).", "G₀W₀@r²SCAN quasiparticle energies with their ground state (8 atoms, 75 k-points, 417 bands, 100 eV screening cutoff): 15 s on 16 vCPUs (AMD EPYC).", "r²SCAN single point with band energies (8 atoms, 147 k-points, bands at 11 k-points): 11 s on 4 vCPUs (AMD EPYC).", "G₀W₀@r²SCAN quasiparticle energies without the basis correction, with their ground state (8 atoms, 75 k-points, 417 bands, 100 eV screening cutoff): 61 s on 4 vCPUs (Intel Xeon).", "G₀W₀@r²SCAN quasiparticle energies with the basis correction, with their ground state (8 atoms, 75 k-points, 260 bands, 100 eV screening cutoff): 57 s on 4 vCPUs (Intel Xeon).", "r²SCAN+SOC single point with band energies (8 atoms, 5×5×5 k-mesh, with a search for the band edges over many further k-points): 10 s on 16 vCPUs (AMD EPYC).", "Together these used 17 vCPU-minutes."]}}